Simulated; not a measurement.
{"molecule": "Pd(NH2)(hfac)", "what": "The cross section and rate for the ionisation of amido(hexafluoroacetylacetonato)palladium by electrons, with its polarisability, in the gas", "formula": "C5H3F6NO2Pd", "ligands": {"NH2": "amido", "hfac": "hexafluoroacetylacetonato"}, "about": "Each species is calculated as one molecule in vacuum, in its lowest form found. Molecules are chosen to fill series, and some have never been made.", "series": ["The ions of Pd(hfac)X, in the gas", "The ions of Pd(NH2)X, in the gas"], "method": {"structure": "The lowest form found of the neutral, a singlet, from starts that the learned potential OrbMol-v2 proposed. It was relaxed in ωB97X-D3(BJ), in PySCF.", "cross_section": "The binary-encounter-Bethe (BEB) model of Kim and Rudd (Phys. Rev. A 50, 3954), a formula with no fitted constant, on the binding and kinetic energies of Hartree–Fock orbitals from PySCF 2.15.1. Those are in def2-TZVP. The level with the largest share (89%) of the orbital that ωB97X-D3(BJ)'s ion lacks is moved to ωB97M-V's vertical ionisation energy, as is any that lies above that, and the others keep Hartree–Fock's energies, which are often too deep. The rates depend strongly on those levels, so they're rougher than the peak. It's the total over all the ions that a collision gives, but leaves out excitation followed by autoionisation. Orbitals of like energies are listed together. Atoms beyond Ne have that basis uncontracted, and SBKJC core potentials, after Huo and Kim (Chem. Phys. Lett. 319, 576). Ionisation from those cores is left out.", "on_G₀W₀'s_levels": "The same sum, on ωB97X-D3(BJ)'s orbitals in that basis, with their binding energies from PySCF's G₀W₀ (density-fitted, by analytic continuation), and with no level moved. Each estimates a band of the photoelectron spectrum, without spin–orbit coupling, though beyond about 20 eV a real band often breaks up into satellites. Levels that DFT puts deeper than 40 eV only keep DFT's energies, and are marked so. A level's make-up is Löwdin's, in the free atoms' orbitals.", "dipole_and_polarisability": "ωB97M-V without its VV10 term, in PySCF, with all electrons in x2c-TZVPPall and diffuse functions. The polarisability is the electronic part alone, from the dipole in small static fields."}, "checks_against_measurements": ["On 1 measured peak cross section of a transition metal's compound, BEB on Hartree–Fock's levels is off by 0.30 Å² (2.0%), but that is too few to judge. BEB on G₀W₀'s levels is off by 9.7%.", "The rates, and the cross sections away from the peak, aren't checked.", "On 23 measured first photoelectron bands of transition metals' compounds (mostly closed shells), G₀W₀ is off by a mean of 0.25 eV (2.6%) and at most 0.7 eV, which passes the limit of 5% that was set beforehand. Their deeper levels aren't checked.", "On 16 measured polarisabilities (of hydrides, halides, three metallocenes and OsO4), ωB97M-V is off by a mean of 0.31 Å³ (3.6%), which passes the limit of 6% that was set beforehand, as do its trends. It had no case like this one, so this counts as unchecked."], "doubts": ["Some of these results are doubtful; see the notes after them."], "vertical_ionisation_energy_eV": {"ωB97M-V": 9.24, "PBE0-D3(BJ)": 8.99, "r²SCAN-D4": 8.77, "B2GP-PLYP-D3(BJ)": 9.43}, "Hartree–Fock_orbitals_[binding_eV,kinetic_eV,electrons]": [[10.6, 43.1, 2], [10.6, 50.2, 2, "moved to the ionisation energy"], [12.1, 70.9, 2], [13.6, 70.4, 2], [13.7, 80.6, 4], [14.4, 67.9, 4], [16.3, 56.0, 2], [16.5, 66.9, 2], [17.0, 56.2, 2], [17.1, 48.0, 2], [17.4, 70.7, 2], [17.6, 46.0, 2], [18.2, 94.6, 4], [18.6, 88.9, 8], [18.9, 64.0, 2], [19.4, 75.0, 2], [19.8, 83.5, 6], [20.3, 69.4, 2], [21.3, 59.9, 2], [21.6, 66.3, 2], [22.9, 74.8, 8], [24.0, 60.6, 2], [25.1, 68.4, 2], [27.3, 69.0, 2], [28.6, 63.9, 2], [30.2, 50.1, 4], [39.2, 71.1, 4], [45.0, 105.1, 8], [47.6, 91.1, 4], [71.0, 70.7, 6], [110.5, 44.8, 2], [308.9, 436.0, 6], [313.9, 436.5, 4], [422.9, 602.0, 2], [560.8, 794.4, 4], [717.2, 1013.4, 12]], "BEB_cross_section_Å²": {"10 eV": 0.0886, "12 eV": 0.474, "15 eV": 1.42, "20 eV": 3.99, "30 eV": 10.3, "50 eV": 17.6, "70 eV": 20.6, "100 eV": 21.8, "200 eV": 19.6, "500 eV": 12.8, "1000 eV": 8.08}, "its_peak": {"eV": 106, "Å²": 21.8}, "BEB_rate_coefficient_for_Maxwellian_electrons_m³_per_s": {"kT = 2 eV": {"value": 2.6e-16, "with_the_methods'_highest_and_lowest_ionisation_energies": [2.5e-16, 3.2e-16]}, "kT = 3 eV": {"value": 2.2e-15, "with_the_methods'_highest_and_lowest_ionisation_energies": [2.1e-15, 2.4e-15]}, "kT = 5 eV": {"value": 1.6e-14, "with_the_methods'_highest_and_lowest_ionisation_energies": [1.6e-14, 1.7e-14]}, "kT = 10 eV": {"value": 1e-13, "with_the_methods'_highest_and_lowest_ionisation_energies": [1e-13, 1.1e-13]}}, "on_G₀W₀'s_levels": {"G₀W₀_levels_[binding_eV,kinetic_eV,electrons,make-up]": [[9.5, 63.0, 2, "55% N 2p, 29% Pd 4d"], [9.7, 55.5, 2, "44% C 2p, 37% O 2p"], [10.0, 73.0, 2, "60% Pd 4d"], [10.7, 82.5, 2, "88% Pd 4d"], [11.2, 73.8, 4, "61% Pd 4d"], [12.0, 66.6, 2, "41% O 2p, 20% Pd 4d"], [12.7, 69.1, 2, "28% Pd 4d, 26% O 2p"], [14.5, 66.1, 2, "29% F 2p, 20% N 2p"], [14.5, 66.8, 2, "33% O 2p, 29% F 2p"], [15.0, 69.9, 4, "38% F 2p"], [15.4, 81.6, 2, "72% F 2p"], [15.6, 96.0, 4, "98% F 2p"], [16.1, 66.9, 2, "51% F 2p, 24% C 2p"], [16.1, 85.6, 6, "83% F 2p"], [16.4, 40.2, 2, "58% N 2p, 28% H 1s"], [16.8, 71.1, 4, "62% F 2p"], [17.1, 74.1, 2, "76% F 2p"], [17.1, 83.1, 4, "93% F 2p"], [17.6, 60.9, 2, "43% O 2p, 28% C 2p"], [18.6, 57.5, 2, "40% O 2p"], [18.7, 63.3, 2, "35% F 2p, 34% C 2p"], [20.6, 75.9, 8, "71% F 2p"], [21.2, 60.6, 2, "43% F 2p, 38% C 2p"], [22.2, 71.7, 2, "47% F 2p, 23% C 2p"], [23.9, 70.8, 2, "35% F 2p, 22% C 2s"], [24.8, 64.6, 2, "30% C 2p, 26% C 2s"], [25.8, 51.0, 2, "46% C 2s, 30% C 2p"], [26.3, 51.5, 2, "61% N 2s, 28% H 1s"], [33.0, 72.1, 4, "57% O 2s"], [38.4, 105.4, 8, "82% F 2s"], [41.1, 89.3, 4, "68% F 2s, 21% C 2s"], [61.7, 70.9, 6, "99% Pd 4p", "DFT's"], [97.0, 45.4, 2, "99% Pd 4s", "DFT's"], [282.4, 435.4, 6, "99% C 1s", "DFT's"], [287.0, 435.9, 4, "100% C 1s", "DFT's"], [392.5, 601.5, 2, "100% N 1s", "DFT's"], [524.4, 793.8, 4, "100% O 1s", "DFT's"], [675.2, 1012.8, 12, "100% F 1s", "DFT's"]], "BEB_cross_section_Å²": {"10 eV": 0.0704, "12 eV": 0.79, "15 eV": 2.41, "20 eV": 6.57, "30 eV": 14.5, "50 eV": 22.7, "70 eV": 25.8, "100 eV": 26.8, "200 eV": 23.6, "500 eV": 15.1, "1000 eV": 9.52}, "its_peak": {"eV": 100, "Å²": 26.8}, "BEB_rate_coefficient_for_Maxwellian_electrons_m³_per_s": {"kT = 2 eV": 4.3e-16, "kT = 3 eV": 3.6e-15, "kT = 5 eV": 2.5e-14, "kT = 10 eV": 1.5e-13}, "agreement": "Its first level, at 9.51 eV, is 3% above ωB97M-V's vertical ionisation energy. Its peak is 23% above that on Hartree–Fock's levels, and its rate at kT = 3 eV is 63% above theirs."}, "in_ωB97M-V": {"dipole_moment_D": 1.27, "mean_polarisability_Å³": 18.0}, "atoms_in_ωB97X-D3(BJ)_Å": "Pd 0.000 0.000 0.000; N -0.688 1.743 -0.248; H 0.014 2.456 -0.442; H -1.223 2.108 0.538; F 0.382 -4.690 0.564; C 1.545 -4.027 0.491; F 2.393 -4.580 1.372; F 2.054 -4.202 -0.737; C 1.313 -2.519 0.753; O 0.518 -1.997 -0.060; C 1.989 -1.913 1.827; C 1.860 -0.562 2.148; C 2.657 -0.008 3.352; F 3.502 0.949 2.940; F 3.377 -0.954 3.975; F 1.818 0.529 4.249; O 1.171 0.341 1.595; H 2.646 -2.527 2.438", "notes_on_the_results": {"doubts": ["In the reference determinant of B2GP-PLYP-D3(BJ), Pd(NH2)(hfac)⁺ at the neutral's structure is a mixture of spins (⟨S²⟩ is 1.02, against 0.75 for a pure doublet), which makes B2GP-PLYP-D3(BJ) less sure."]}, "run_times": ["ωB97X-D3(BJ) relaxations of a neutral species, with its vibrations, and its single points in four functionals and with spin–orbit coupling, and its ions at that structure, its Hartree–Fock orbitals and its dipole in small fields, in PySCF (18 atoms): 2,772 s on 16 vCPUs (AMD EPYC).", "ωB97X-D3(BJ) single points of a neutral and its cation, with the neutral's Hartree–Fock orbitals and G0W0 levels, in PySCF (18 atoms): 317 s on 16 vCPUs (AMD EPYC)."]}